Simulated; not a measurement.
{"formula": "NiSe4", "space_group": "P2_1/c", "property": "band gap", "method": {"name": "HSE06, without phonons or spin–orbit coupling", "program": "dft", "known_error": "In our tests HSE06 left no gap in two magnets that are measured to have one of about 1 eV or more."}, "notes": ["The calculation keeps the crystal's symmetry, so it could miss a gap that needs orbitals or charges to order, or atoms to pair.", "The remaining notes are on the crystal's structure and ground state.", "Without a U, r²SCAN+rVV10 can turn an insulating sulfide or selenide with moments into a metal, as r²SCAN did GaV₄S₈ in our tests, though most such metals had no gap in HSE06 either."], "caution": "The crystal's structure or ground state is in some doubt; see the notes after the results.", "structure": {"cell": {"a": 6.447, "b": 4.896, "c": 6.776, "beta": 92}, "sites": [["Ni", "2a", 0, 0, 0], ["Se", "4e", 0.1866, 0.1835, 0.7246], ["Se", "4e", 0.2805, 0.6867, 0.0348]], "relaxed_in": "r²SCAN+rVV10", "starting_structure": "a calculated one from the Alexandria database"}, "values": {"band_gap_eV": 0.0, "sizes_of_the_largest_moments_within_atomic_spheres_μB": {"Ni": 0.97, "Se": 0.15}}, "ground_state": {"method": "r²SCAN+rVV10", "program": "dft", "energy_above_hull_meV_per_atom": 77, "band_gap_eV": 0.0, "magnetic_order": "ferromagnetic"}, "notes_on_the_results": {"notes": ["Neither spin has a gap at the Fermi level in HSE06.", "The remaining notes are on the crystal's structure and ground state.", "DFT often gives a metal weak moments that the real one lacks, so this one's may not be real."]}, "run_times": {"this_property": ["HSE06 single point with band energies, 2 runs (10 atoms, 80 k-points, bands at 7 k-points, spin-polarised): 95 s to 2.0 min each on 16 vCPUs (AMD EPYC).", "PBEsol+U single point, 2 runs (10 atoms, 18 k-points, spin-polarised): 12 s each on 4 vCPUs (AMD EPYC).", "PBEsol+U search for the lowest filling of the orbitals (10 atoms, 18 k-points, spin-polarised, light settings): 12 s on 4 vCPUs (AMD EPYC).", "Together these used 60 vCPU-minutes."]}}